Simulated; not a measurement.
{"material": "amorphous SiO₂/largely crystalline HfO₂ with an oxide layer of 50% Be and 50% Zr", "family": "dipole layers between amorphous silica and largely crystalline hafnia", "design": {"dopant": "Zr", "codopant": "Be", "share": 50}, "added_cations_1e14_per_cm2": {"Be": 3.63, "Zr": 3.63}, "method": "Learned potentials made this structure. NEP89 quenched the two films, and PET-MAD relaxed them, and then, with every mass set to 25 u, melted the middle of the stack at 5000 K, held it at 3200 K for 4.5 ps, cooled it to 1400 K in 9 ps and then to 100 K, and relaxed it. r²SCAN at 500 eV (PAW, Γ point, dipole correction) then relaxed it for up to 12 steps, towards 0.12 eV/Å. Atoms tagged 0 stayed where the potentials put them, and those tagged 2 moved as one body. The undoped stacks' and crystalline oxides' values were calculated beforehand in the DFT code, with the same PAW files. A threshold shift is the vacuum step of a blank, which is the same stack with a layer of HfO₂, less this stack's.", "check_against_measurements": "This method missed its check: for six elements, differences between mean shifts were 0.32 V off, where 0.25 was allowed and predicting no change gives 0.44. That supports a large change's direction, and not its size. The other quantities are unchecked. No measured shift was compared for Be. No measured shift was compared for Zr.", "limits": "There is no silicon channel, gate metal or fixed charge, and the layer was put at the interface by hand. The potentials have no explicit long-range electrostatics. PET-MAD's energies favour large dipoles more than r²SCAN's do, so it probably exaggerates differences between layers. The slab's free faces can set its gap. The melt's height is fixed by an assumed volume for each oxide, which the added thickness mostly repeats.", "note": "This is one small glass. Its step scatters from glass to glass by 0.6 to 1.2 V, depending on the layer, so only the mean of many is a prediction. A state's shares are as the DFT code divides it among the atoms, and another division would give other shares.", "zero_of_the_shifts": "The blank only adds HfO₂ to HfO₂, which should shift nothing, yet its vacuum step lies 0.26 ± 0.05 V from that of the stack with no layer, for an unknown cause. So the zero of these shifts is unsure by about that much, and those from the blank were mostly more negative than the measured ones.", "threshold_shift_of_all_cells_V": {"mean": 0.034, "standard_error": 0.067, "cells": 128, "mean_from_the_stack_with_no_layer": 0.299}, "r2SCAN": {"vacuum_step_hafnia_less_silica_eV": -1.549, "slab_gap_eV": 3.83, "highest_filled_state_shares": {"O": 0.93, "Si": 0.01, "Hf": 0.02, "Zr": 0.01, "Be": 0.03}, "lowest_empty_state_shares": {"O": 0.35, "Si": 0.0, "Hf": 0.22, "Zr": 0.43, "Be": 0.0}, "threshold_shift_V": -0.01, "largest_force_left_eV_per_angstrom": 0.365, "dopants": {"Be": {"effective_coordination_number": 2.89, "oxygen_bond_angstrom": 1.555, "share_of_its_oxygens_on_Si": 0.64, "share_of_its_oxygens_on_Hf": 0.36}, "Zr": {"effective_coordination_number": 5.37, "oxygen_bond_angstrom": 2.098, "share_of_its_oxygens_on_Si": 0.19, "share_of_its_oxygens_on_Hf": 0.81}}, "Si_O_Si_bridges": 43, "oxygens_on_one_Si": 10, "O_O_bonds": 0}, "structure_from_the_learned_potentials": {"cell_angstrom": [10.5, 10.5, 28.0], "elements": "O O Si O O O O Si Si O O Si O O O Si O O Si Si Si O O Si O O O Si O O Si Si O O O O O Si Si O O O Si Si O O Si O O Si O O O O O O O O O Si O Si Si O O O O Si Si O O Si O Hf O Hf O Hf Hf O O Hf Hf O O O O Hf O O O O O O O Hf O Hf O Hf O Hf O O Hf O O Hf O O O Hf O Hf O O O O O Hf O O O Hf O O O O Hf Hf O Hf Hf Hf O O O Hf O O O O O Hf O O Zr O O Be Be Be O Be O O O O Zr O Zr O Zr O", "tags": "01110100010100111001001000001100110001001010111011101010000110101111011111221112112122221122211211111212211122222222111112111212122112122221122211111111111111111111", "positions_angstrom": [[2.293, 9.936, 7.08], [9.9, 2.374, 9.7], [2.106, 5.779, 12.26], [2.411, 5.294, 10.747], [10.026, 10.475, 7.285], [7.091, 0.104, 10.358], [7.614, 9.796, 5.976], [3.198, 8.731, 6.486], [0.568, 2.601, 8.553], [1.899, 9.184, 13.616], [9.346, 1.275, 5.188], [0.69, 8.332, 13.079], [1.461, 1.271, 8.561], [9.196, 4.045, 5.32], [5.167, 2.206, 12.044], [6.44, 6.382, 9.692], [8.305, 6.208, 12.968], [6.15, 9.936, 8.132], [1.002, 10.329, 7.98], [5.697, 3.378, 12.999], [3.392, 6.002, 7.362], [3.493, 7.612, 7.638], [4.749, 4.755, 13.051], [0.441, 7.893, 5.685], [5.853, 1.203, 6.17], [0.282, 7.858, 7.327], [1.754, 5.787, 7.428], [6.083, 5.442, 6.627], [6.59, 7.962, 10.041], [4.532, 0.512, 10.08], [0.398, 6.431, 8.137], [9.341, 2.633, 6.109], [7.702, 5.624, 10.412], [3.476, 2.892, 10.305], [2.081, 8.043, 5.413], [0.166, 2.857, 7.011], [4.703, 9.292, 6.004], [2.874, 4.198, 9.613], [6.062, 10.117, 6.516], [10.09, 9.16, 5.104], [3.865, 0.124, 14.51], [6.029, 2.026, 8.631], [8.168, 4.976, 11.856], [9.2, 10.286, 5.88], [1.01, 9.4, 9.289], [1.428, 3.864, 8.993], [10.498, 8.472, 10.083], [9.614, 5.577, 7.542], [9.108, 1.4, 12.212], [3.925, 1.571, 11.168], [9.469, 4.087, 11.625], [6.267, 6.156, 8.07], [1.898, 4.521, 13.266], [4.55, 5.86, 6.161], [0.185, 8.828, 11.628], [10.116, 6.56, 5.174], [7.469, 5.895, 5.854], [5.995, 3.833, 6.631], [8.076, 2.392, 7.089], [5.932, 0.546, 9.308], [0.893, 6.717, 12.85], [9.087, 5.544, 5.965], [9.969, 2.533, 11.347], [3.85, 4.76, 8.332], [8.971, 8.828, 9.724], [7.081, 3.929, 12.423], [0.953, 2.488, 11.89], [7.626, 9.097, 10.574], [6.465, 2.39, 7.113], [5.732, 2.768, 14.49], [0.299, 6.887, 9.685], [4.878, 6.199, 12.182], [1.221, 4.62, 17.24], [8.196, 0.59, 18.735], [4.774, 0.492, 20.886], [8.266, 1.754, 22.465], [1.32, 9.22, 17.104], [1.081, 5.892, 18.789], [2.765, 3.281, 17.472], [6.512, 2.905, 22.894], [6.37, 5.414, 15.058], [6.6, 8.471, 17.425], [10.012, 4.339, 21.363], [8.266, 2.078, 17.46], [4.774, 5.742, 20.881], [10.019, 0.463, 22.839], [1.263, 0.497, 20.882], [4.768, 7.001, 22.462], [3.094, 1.739, 18.805], [7.938, 7.622, 16.108], [10.022, 8.155, 22.892], [8.27, 8.47, 21.079], [4.771, 8.468, 21.074], [6.499, 9.778, 19.144], [9.861, 8.65, 14.044], [4.767, 1.754, 22.465], [4.804, 4.455, 17.319], [3.171, 8.242, 16.931], [9.989, 7.103, 18.411], [6.656, 3.198, 17.701], [10.368, 6.718, 15.726], [1.264, 1.754, 22.464], [4.897, 9.662, 17.016], [1.263, 3.221, 21.073], [1.265, 7.005, 22.459], [3.124, 9.722, 19.123], [6.67, 7.075, 18.852], [8.404, 5.877, 18.785], [6.523, 0.464, 22.837], [4.766, 3.216, 21.07], [3.016, 5.712, 22.825], [10.019, 9.591, 21.366], [8.262, 5.747, 20.882], [3.015, 4.335, 21.36], [8.264, 3.22, 21.075], [1.258, 5.745, 20.879], [7.973, 4.874, 17.127], [2.998, 4.548, 19.186], [5.006, 7.062, 16.969], [8.297, 5.783, 15.234], [2.885, 7.005, 18.476], [3.016, 8.152, 22.89], [8.309, 9.657, 17.31], [4.795, 0.599, 18.721], [9.988, 4.652, 19.315], [6.517, 5.712, 22.838], [6.424, 1.824, 19.18], [6.516, 8.153, 22.896], [8.846, 10.5, 13.582], [6.522, 9.587, 21.368], [8.274, 0.496, 20.884], [1.456, 0.316, 18.582], [4.8, 5.885, 18.746], [6.515, 4.339, 21.365], [6.503, 4.559, 19.26], [10.014, 2.906, 22.892], [3.016, 0.462, 22.833], [8.268, 7.002, 22.466], [3.015, 2.903, 22.89], [5.922, 7.211, 12.799], [10.079, 10.356, 19.181], [1.268, 8.471, 21.068], [10.013, 5.713, 22.835], [3.019, 9.587, 21.365], [0.958, 2.664, 14.682], [7.137, 0.073, 14.509], [4.458, 5.446, 15.422], [9.612, 4.414, 14.8], [2.969, 0.764, 12.123], [2.878, 10.343, 13.332], [0.499, 1.556, 15.632], [7.395, 7.492, 12.702], [10.016, 0.329, 15.255], [1.344, 2.981, 13.239], [1.272, 1.686, 17.085], [3.081, 3.977, 15.596], [3.396, 6.745, 12.529], [2.865, 6.816, 15.581], [9.905, 8.664, 16.21], [5.151, 5.886, 10.596], [0.95, 4.902, 15.158], [7.896, 8.915, 12.192], [5.43, 0.891, 15.174], [5.139, 1.838, 17.016]]}, "structure_after_r2SCAN": {"cell_angstrom": [10.5, 10.5, 28.0], "elements": "O O Si O O O O Si Si O O Si O O O Si O O Si Si Si O O Si O O O Si O O Si Si O O O O O Si Si O O O Si Si O O Si O O Si O O O O O O O O O Si O Si Si O O O O Si Si O O Si O Hf O Hf O Hf Hf O O Hf Hf O O O O Hf O O O O O O O Hf O Hf O Hf O Hf O O Hf O O Hf O O O Hf O Hf O O O O O Hf O O O Hf O O O O Hf Hf O Hf Hf Hf O O O Hf O O O O O Hf O O Zr O O Be Be Be O Be O O O O Zr O Zr O Zr O", "tags": "01110100010100111001001000001100110001001010111011101010000110101111011111221112112122221122211211111212211122222222111112111212122112122221122211111111111111111111", "positions_angstrom": [[2.293, 9.936, 7.08], [9.897, 2.342, 9.675], [2.377, 5.867, 12.028], [2.527, 5.519, 10.474], [10.026, 10.475, 7.285], [7.052, 0.11, 10.383], [7.614, 9.796, 5.976], [3.198, 8.731, 6.486], [0.568, 2.601, 8.553], [2.157, 9.274, 13.314], [9.346, 1.275, 5.188], [0.921, 8.379, 12.949], [1.461, 1.271, 8.561], [9.196, 4.045, 5.32], [5.57, 2.398, 11.499], [6.655, 6.393, 9.632], [8.665, 6.268, 12.791], [6.15, 9.936, 8.132], [1.002, 10.329, 7.98], [6.114, 3.338, 12.67], [3.392, 6.002, 7.362], [3.493, 7.612, 7.638], [5.15, 4.683, 12.95], [0.441, 7.893, 5.685], [5.853, 1.203, 6.17], [0.282, 7.858, 7.327], [1.754, 5.787, 7.428], [6.083, 5.442, 6.627], [6.655, 7.962, 10.047], [4.483, 0.52, 10.061], [0.398, 6.431, 8.137], [9.341, 2.633, 6.109], [8.031, 5.736, 10.237], [3.44, 2.963, 10.353], [2.081, 8.043, 5.413], [0.166, 2.857, 7.011], [4.703, 9.292, 6.004], [2.874, 4.221, 9.556], [6.062, 10.117, 6.516], [10.09, 9.16, 5.104], [4.185, -0.381, 14.635], [6.029, 2.026, 8.631], [8.552, 5.058, 11.648], [9.2, 10.286, 5.88], [1.049, 9.394, 9.281], [1.409, 3.867, 9.011], [10.493, 8.5, 10.054], [9.614, 5.577, 7.542], [9.242, 1.474, 12.216], [4.129, 1.708, 11.13], [9.857, 4.161, 11.484], [6.267, 6.156, 8.07], [2.28, 4.511, 12.891], [4.55, 5.86, 6.161], [0.179, 8.876, 11.604], [10.116, 6.56, 5.174], [7.469, 5.895, 5.854], [5.995, 3.833, 6.631], [8.076, 2.392, 7.089], [5.917, 0.545, 9.306], [1.203, 6.798, 12.65], [9.087, 5.544, 5.965], [10.138, 2.525, 11.305], [3.85, 4.76, 8.332], [8.99, 8.927, 9.679], [7.471, 3.999, 12.174], [1.146, 2.316, 11.733], [7.663, 9.132, 10.579], [6.465, 2.39, 7.113], [6.152, 2.47, 13.999], [0.256, 6.909, 9.678], [5.184, 6.127, 12.112], [1.937, 4.65, 16.934], [8.88, 0.771, 18.287], [5.491, 0.743, 20.474], [8.983, 2.005, 22.053], [2.027, 9.309, 16.74], [1.862, 6.057, 18.377], [3.57, 3.435, 17.158], [7.229, 3.156, 22.482], [7.106, 5.024, 15.008], [7.285, 8.652, 17.127], [10.729, 4.59, 20.951], [8.82, 2.128, 16.895], [5.49, 5.992, 20.469], [10.736, 0.714, 22.427], [1.98, 0.748, 20.47], [5.485, 7.252, 22.05], [3.752, 1.954, 18.538], [8.69, 7.366, 16.295], [10.739, 8.405, 22.48], [8.986, 8.72, 20.667], [5.488, 8.719, 20.662], [7.218, 10.014, 18.763], [10.201, 8.648, 14.047], [5.484, 2.005, 22.053], [5.414, 4.671, 17.027], [3.904, 8.515, 16.257], [10.79, 7.372, 18.041], [7.344, 3.444, 17.211], [11.057, 6.628, 15.466], [1.981, 2.005, 22.052], [5.617, 9.904, 16.74], [1.98, 3.472, 20.66], [1.982, 7.256, 22.047], [3.843, 9.947, 18.782], [7.262, 7.319, 18.592], [9.064, 6.117, 18.331], [7.24, 0.714, 22.425], [5.483, 3.466, 20.658], [3.732, 5.963, 22.412], [10.736, 9.842, 20.954], [8.979, 5.998, 20.47], [3.732, 4.586, 20.948], [8.98, 3.471, 20.662], [1.974, 5.996, 20.467], [8.878, 4.817, 16.862], [3.681, 4.786, 18.828], [5.758, 7.291, 16.497], [8.979, 5.73, 14.986], [3.615, 7.211, 17.944], [3.733, 8.402, 22.478], [9.041, 9.702, 16.97], [5.468, 0.842, 18.374], [10.688, 4.955, 18.918], [7.234, 5.963, 22.426], [7.103, 2.067, 18.701], [7.233, 8.404, 22.484], [9.239, 10.56, 13.613], [7.239, 9.838, 20.956], [8.991, 0.747, 20.472], [2.162, 0.462, 18.232], [5.445, 6.182, 18.359], [7.232, 4.589, 20.953], [7.243, 4.797, 18.811], [10.731, 3.156, 22.48], [3.733, 0.713, 22.421], [8.985, 7.252, 22.054], [3.732, 3.154, 22.478], [6.191, 7.032, 12.967], [10.767, 10.547, 18.771], [1.985, 8.722, 20.656], [10.73, 5.964, 22.422], [3.736, 9.838, 20.953], [1.651, 2.706, 14.433], [7.524, -0.079, 14.616], [5.164, 5.567, 15.094], [10.198, 4.36, 14.465], [3.465, 1.123, 12.474], [3.215, 10.35, 13.378], [1.116, 1.643, 15.377], [7.632, 7.473, 12.668], [10.553, 0.584, 14.944], [1.848, 2.873, 12.923], [1.983, 1.77, 16.741], [3.755, 4.159, 15.245], [3.72, 6.725, 12.329], [3.621, 6.979, 15.11], [10.637, 8.516, 16.219], [5.48, 5.764, 10.572], [1.57, 4.808, 14.878], [7.976, 8.899, 12.164], [5.785, 0.782, 14.993], [5.568, 2.077, 16.621]]}, "run_times": ["melt and quench of 2 cells with the learned potential PET-MAD, 64 runs (164 atoms): 2,131 to 5,766 s each on 4 vCPUs (AMD EPYC, Intel Xeon).", "r²SCAN relaxation, 128 runs (164 atoms): 101 to 643 s each on 16 vCPUs (AMD EPYC, Intel Xeon).", "HSE06 single point, 4 runs (164 atoms): 531 to 794 s each on 16 vCPUs (AMD EPYC, Intel Xeon)."]}